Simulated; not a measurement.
{"film": "Ni", "face": "Ni(111)", "precursor": "Ni(Me-amd)2", "co_reactants": ["(CH3)2NNH2"], "abbreviations": {"HMe-amd": "N,N'-dimethylacetamidine, C4H10N2", "Me-amd": "N,N'-dimethylacetamidinate, C4H9N2"}, "about": "A calculated cycle of thermal atomic layer deposition (ALD), in growth on one face of the film itself, so it says nothing of nucleation on another material. Its values are calculated, and use a measurement only where they say so. The precursor and the process may never have been tried, and volatility wasn't calculated. * marks an adsorbed species, (g) a gas and (s) a solid. Formulas show which atoms are joined, and no multiple bonds.", "caveat": "In rev-vdW-DF2's tests of this slab with Cl, CO and an adatom, a finer k-mesh than the energies' moved an energy of adsorption by up to 0.01 eV (0.8%), a wider cell (where the site was the same) by 0.007 eV (0.4%), and more held layers by 0.01 eV (0.6%), where the percentages are of those energies' mean size. r²SCAN+rVV10 makes the clean slab a stronger magnet than rev-vdW-DF2 does (0.81 μB an atom against 0.65), and can stand apart on it: counted from CH₄ and H₂, it puts a C atom 0.48 eV higher, against at most 0.13 on the pure metals without spin.", "series": ["Thermal ALD on Ni(111) with (CH3)2NNH2, in which the metal's precursor changes", "Thermal ALD on Ni(111) from Ni(Me-amd)2, in which the co-reactant changes", "Thermal ALD from Ni(Me-amd)2 and (CH3)2NNH2, in which the film or its face changes"], "conditions": "Ni(Me-amd)2 at 10 Pa for 2 s, then (CH3)2NNH2 at 100 Pa for 10 s, each followed by 5 s in vacuum.", "method": {"slab": "The slab was cut from the crystal at rev-vdW-DF2's lattice (a = 3.497 Å), and is 6.1 Å thick, with its lowest 50% of atoms held. It's a magnet in rev-vdW-DF2, with up to 0.7 μB on an atom, and the learned potentials that proposed its structures take no spin.", "dft": "Plane-wave PAW DFT in our DFT code. Each adsorbed fragment and each step was calculated alone on a slab about 11 to 14 Å wide. Learned potentials proposed poses and paths, and rev-vdW-DF2 gave the structures and the adsorbates' harmonic vibrations. r²SCAN+rVV10, optB88-vdW and RPBE are single points on those. optB88-vdW is close kin to rev-vdW-DF2, so their agreement shows little. RPBE has no dispersion, and can leave a molecule unbound on those structures, which acts as a false barrier to its landing, so its kinetics means little for bulky precursors.", "network": "The steps were listed by rule: the loss of each ligand, the scissions of small fragments, chosen transfers of H and of ligands, and the ways to volatile products. A step outside that list may be faster. A metal complex or silane that any of our cycles doses is taken only in the pose in which it lands, even where a step makes it on the face. Some have a form that is lower by 0.2 to about 2 eV, so such a step can be far too slow. A larger ligand breaks down only by the one or two routes that a rough search with the learned potential PET-MAD found easiest, and takes H in one order. That choice matters: for one Ru precursor, adding other cycles' carbon fragments cut the growth 7 to 600 times, and the precursor's own deposition thousands of times.", "rates": "Harmonic transition-state theory, on the adsorbates' own modes less a saddle's lowest, with those under 50 cm⁻¹ raised to that, and ideal gases with their full entropy. There's no tunnelling, and equivalent paths count once. Diffusion and a molecule's landing in its adsorbed state are assumed to have no barrier. An atom joins or leaves a solid, with no barrier, as a bare adatom. On a flat face a lone one usually lies well above the solid, so the last ligand may leave more easily at a real step or island. A metal atom can also do so with one of the face's O, as at a kink, and in a further run with one halogen. Either can give etching, which may or may not be real. Where DFT's layers of a compound film's own elements, or of Al or Zn, gather into islands, atoms also pass straight between those and the solids, which can speed etching as well as growth, though a step's values are a lone adatom's. Other atoms first have to leave theirs.", "simulation": "Our own mean-field rate equations, with 15 sites a nm² and nothing fitted to measurements, ran from the clean face for up to 100 cycles. Residues can go on building up for thousands, so even a growth that isn't marked as still changing may later fall, or stop. By-products never return, one with a metal, Si or B but no C or H leaves no faster than its vapour pressure in that functional allows (where it isn't also a reactant, and the calculated solids and 100 Pa of O2 can make it up; RPBE's is often many powers of ten above the others', and can give false etching), and the face keeps its structure. In a cycle, residues stay on top and block the face, and a solid that their chemical potentials favour is only noted. The precursor was also run by itself, on the steps that all its cycles on this face share, and once more with its metal's carbides, nitrides, oxides and phosphides free to grow and one atomic layer of the film within reach. Any carbon of its own can also become graphite, with no barrier, in a third such run, and in no other. In those three its own O, and its N except on a nitride, are crowded as its other fragments are. No other solid has a surface of its own, so the model can miss the growth of an oxide that ends a real window. The cycles ended sooner only where they repeated exactly, or were very slow to integrate. Any others are marked as still changing if their deposit varied by over 5% plus 0.005 atoms a nm² in the last 30, unless they swing. A swing's mean can depend on the time steps. Bare foreign adatoms that are under 1e-20 a site name no solid, unless the face also holds islands of them, or bare carbon chains.", "crowding": "A fragment's binding weakens as in DFT's layers of it, or of one with the same two or more atoms other than H, and steeply beyond the densest, which a small cell can make too sharp for a large ligand. Any other, and NH3, is raised by the layer's spreading pressure times its van der Waals footprint, and if it's volatile by at most its binding. Any attraction in DFT's layers is left out, unless single atoms gather into islands. A gas with a calculated vapour pressure counts as volatile above 1e-4 Pa, a sharp switch that can itself start or stop the growth. Only this cycle's own layers lend their curves, so another cycle on this face may crowd the same fragment differently. A molecule that may lie on top of the layer takes almost no room, so one that evaporates slowly can pile up past a layer. A metal complex's saddle is raised as its reactants are, and any other by the mean of its two sides. There are no hydrogen bonds between unlike species, so NH3 and H2O are hindered too much. In 5678 of our rev-vdW-DF2 calculations of a fragment or a saddle in a layer of another, made after this rule was chosen, the mean rise was 0.52 eV, and 0.80 eV by this rule, whose mean error was 0.50 eV (77% of the rises' mean size). 40% of those layers were of O, CO, Cl or F, and 75% on pure metals. A full layer can jam, since a step's products need their whole size in it, which can give a false lack of growth. Growth can be very sensitive to those sizes: making one residue 7% smaller cut one cycle's a hundredfold, and giving fragments that differ only in H their own sizes, in place of one, moved some onsets by over 200 K, in several functionals alike. The model also assumes that H crowds only H, that bare metal atoms crowd only each other, that a co-reactant's own O, N, halogen, Si, B, Al or Zn species crowd only each other (but for O beside a halide or oxide precursor), and that all the rest crowd each other. In DFT's layers those groups do crowd each other. The assumption stands in for a real layer's defects and for reactions on top of it, so the groups' amounts can add up to more than a real face holds. One further run has a single group. Where a layer was calculated in two cells, and its lone fragment binds more strongly in the wider one than in the narrower, that gain is left out, as is any smaller repulsion."}, "checks_against_measurements": ["This model missed our pass mark against published processes (70% of each outcome right, and temperatures within 50 K, better than guessing their median and 75% in order). So did an earlier version, whose cases guided its changes. It ran at its own doses, on flat faces, and is fitted to no case, but wasn't built blind to any. Growth counted, self-limited or not, at any temperature that the paper tried, unless one foreign solid stayed favoured. The figures are rev-vdW-DF2's. Its new cases are too few for a pass. Of 6 processes that grew the metal, it grew it in 3, but all of those are just old cases with one more dose. In 6 that grew an oxide or a nitride, it grew no metal, but nothing else either. For 7 precursors, its temperatures of decomposition were a mean 219 K from the published ones (42% of the absolute temperature; +162 K with its sign), or 120 K (23%; +40 K) if their carbon can become graphite, against 85 K for guessing their median. Many of the published ones are only upper bounds, and one is disputed. On the old cases, which are no test of the changes, it grew the metal in 19 of the 24 that did (RPBE in 4, and rev-vdW-DF2 in 2 if every adsorbate crowds every other), and wrongly in 3 of the 11 that didn't. It was off by 78 K (16%; +58 K) in 18 lowest reported temperatures of growth, against 47 K for guessing, and by 267 K (50%; +255 K) in 8 of decomposition, or 126 K (24%; +37 K) with graphite, against 86 K. Temperatures outside 50 to 650 °C count as those ends, and without graphite 9 of the 15 precursors didn't decompose below 650 °C. Most of the processes that grew the metal burn the ligands of Ru, Rh or Ir, and none confirms the model's growth from a chloride, or of a silicide or an aluminide.", "The model also missed our pass mark on published processes for Co, Cu, Ni, Pt, W and four nitrides, with no silicide or aluminide among them. They were listed beforehand, but the model was then changed after runs on closely related cycles, and a few weren't calculated. In rev-vdW-DF2 it grew the metal in 13 of 15 that did (7 if every adsorbate crowds every other, and 4 in RPBE), though two of those were only a Cu precursor's own decomposition. The count stayed at 13 until more of nitrogen's steps were added, which made it 14, but that came after these results had been seen, so the gain is no test. It grew the metal in just 2 of 12 more that had been set aside as poorer tests. It grew a conducting nitride in 2 of 10 that did, and only from 450 °C. Of 28 that gave an oxide, another nitride or nothing, it wrongly grew the conductor in 11 (4 with that crowding), and nothing in 14. With O₂ or O₃ as the only co-reactant, all 12 processes of Co, Cu, Ni and W really gave oxides, but it gave the metal in 7. It was off by a mean 122 K (23% of the absolute temperature; +89 K with its sign) in 11 lowest reported temperatures of growth, most of all on the nitrides, against 79 K for guessing their median. In 11 temperatures of decomposition, many only bounds and none on Cu or Ni, it was off by 264 K (51%; +264 K), or 135 K (26%; +84 K) with graphite, against 66 K. Those figures count as 650 °C the 2 that didn't grow below that, and the 7 that didn't decompose (1 with graphite).", "Against the tabulated enthalpies of 26 whole reactions of 12 precursors (halides, carbonyls and RuO₄), for each molecule of precursor, the mean absolute error was 1.57 eV (47% of the mean size) in rev-vdW-DF2, 1.59 (47%) in r²SCAN+rVV10, 1.94 (57%) in optB88-vdW and 1.76 (52%) in RPBE. Every one was too far uphill in every method, so the methods' spread doesn't show this error. VASP repeated three of them in all but RPBE, and was a further 0.05 to 0.36 eV uphill (2% to 13% of the error). In rev-vdW-DF2, 93 differences between them of over 0.3 eV (5.1 on average) were 15% off, and 95% had the right sign. So rev-vdW-DF2 missed our pass mark (0.5 eV and 15%). For 3 that burn two precursors' ligands, the mean absolute error was 5.53 eV (8.9% of the mean size) in rev-vdW-DF2, 4.46 (7.1%) in r²SCAN+rVV10, 5.67 (9.1%) in optB88-vdW and 4.88 (7.8%) in RPBE. So rev-vdW-DF2 missed our pass mark (the same).", "Against 15 barriers of small molecules on Ru, Rh, Ir and NiAl, derived from measurements (three are those of functionals that match molecular beams, one of them RPBE), the mean absolute error was 0.41 eV (46% of the mean size) in rev-vdW-DF2, 0.50 (55%) in r²SCAN+rVV10, 0.35 (39%) in optB88-vdW and 0.16 (18%) in RPBE. On average rev-vdW-DF2 put the 7 from the gas 0.56 eV (77%) too low, the 5 splittings on the surface 0.29 eV (31%) too low and the 3 recombinations 0.28 eV (22%) too high. In rev-vdW-DF2, 29 differences between them of over 0.2 eV (0.87 on average) were 58% off, and 86% had the right sign. So rev-vdW-DF2 missed our pass mark (0.2 eV and 25%, with differences under 50% off and 85% right in sign). RPBE met it. Trends between faces are barely tested. No measured case had a halogen, a precursor or a large ligand, or was on Mo or a silicide.", "Against 9 binding energies of H, O and small molecules on Ru, Rh and Ir, derived from measurements, the mean absolute error was 0.33 eV (29% of the mean size) in rev-vdW-DF2, 0.49 (43%) in r²SCAN+rVV10, 0.33 (29%) in optB88-vdW and 0.29 (25%) in RPBE. In rev-vdW-DF2, all of them were too strong. RPBE's error is mostly that of NH₃ and two alkanes, which it binds too weakly or not at all. In rev-vdW-DF2, 7 differences between them of over 0.2 eV (0.61 on average) were 25% off, and 100% had the right sign. So rev-vdW-DF2 missed our pass mark (0.2 eV and 25%, with differences under 50% off and 85% right in sign). Trends between faces are barely tested. No measured case had a halogen, a precursor or a large ligand, or was on Mo or a compound."], "this_network": {"fragments": 76, "steps": {"with a saddle": 115}, "layers": 12}, "how_steps_are_given": "Each functional's list is the reaction energy and the barrier (electronic, in eV), and log10 of the rate constant per second at 200, 300 and 400 °C. All are for the bare face, and count from reactants that lie apart, so crowding changes them. A rate is the constant times each reactant's coverage, and a landing's is for one site at its dose's pressure. The bonds and the prefactor are rev-vdW-DF2's, and the prefactor goes with the electronic barrier at 300 °C. The lists of fastest steps rank only scissions, chosen transfers and desorption, and not additions or most other reverse steps, which may be faster.", "cycle": {"simulation": "rev-vdW-DF2's at 375 °C", "outcome": "self-limited growth, with solid C favoured", "its last cycle's balance for each Ni atom, to two figures, without traces but with side reactions, which an endless supply of gas can make huge": "Ni(Me-amd)2(g) + 26 (CH3)2NNH2(g) → Ni(s) + 2.1 C2H2(g) + 55 HCN(g) + 82 H2(g) + 0.088 N2(g)", "route": "One closed route along that cycle's net flows, for one unit of Ni. Others run beside it, so its net reaction needn't be the balance.", "net": {"reaction": "Ni(Me-amd)2(g) + 4 (CH3)2NNH2(g) → Ni(s) + 2 C2H2(g) + 12 HCN(g) + 17 H2(g)", "electronic energy, and free energy at 200, 300 and 400 °C with each gas at 1 bar, in eV": {"rev-vdW-DF2": [23.53, 1.67, -1.93, -5.57], "r²SCAN+rVV10": [26.15, 4.29, 0.69, -2.95], "optB88-vdW": [22.3, 0.45, -3.15, -6.8], "RPBE": [19.74, -2.12, -5.72, -9.36]}, "agreement": "The functionals disagree on the sign at 300 °C, where they differ by up to 6.41 eV, or 223% of its mean size.", "by_other_methods": {"about": "Enthalpy at 298 K, partly from measurement. The gases and the solid's free atoms are in each method, in Gaussians, with rev-vdW-DF2's vibrations. The atoms condense by their elements' measured enthalpies of sublimation (CRC Handbook, 2000), and a compound forms from its elements in rev-vdW-DF2. It has no spin–orbit coupling, whose lowering of a heavy atom would put deposition further downhill. No rate or simulation uses it. Against the tabulated enthalpies of 12 reductions of gaseous halides and oxides by H₂, the mean absolute error was 0.46 eV (20% of the mean size) in ωB97M-V, 0.55 (23%) in ωB97M(2) and 0.35 (15%) in CCSD(T). So ωB97M-V missed our pass mark (0.5 eV and 15%). On the 26 reactions by which the slabs' methods were checked, the mean absolute error was 0.72 eV (21% of the mean size) in ωB97M-V, 0.85 (25%) in ωB97M(2) and 0.32 (9.4%) in CCSD(T). On the 3 that burn ligands, the mean absolute error was 1.68 eV (2.7% of the mean size) in ωB97M-V, 1.68 (2.7%) in ωB97M(2) and 0.32 (2.1%) in CCSD(T) (on the 1 that gave a value). No scored case had Rh or Ir. The double hybrid ωB97M(2) can break down on Ni and Co complexes: it gives 4.0 eV for Ni(CO)4 → Ni + 4 CO, over twice CCSD(T)'s 1.9. No scored case had Co.", "enthalpy_at_25_°C_eV": {"CCSD(T)": 16.45, "ωB97M-V": 18.01, "ωB97M(2)": 17.78}}}, "doses": [{"dose": "Ni(Me-amd)2", "sum": "Ni(Me-amd)2(g) → Ni(s) + 4 HCN(g) + 7 H2(g) + 2 C2*", "steps": [{"step": "Ni(Me-amd)2(g) → Ni(Me-amd)2*", "rev-vdW-DF2": [-3.37, 0.0, 3.7, 3.7, 3.7], "r²SCAN+rVV10": [-3.81, 0.0, 3.7, 3.7, 3.7], "optB88-vdW": [-3.37, 0.0, 3.7, 3.7, 3.7], "RPBE": [0.29, 0.29, -11.0, -10.4, -9.9]}, {"step": "Ni(Me-amd)2* → Ni(CH3NC(CH3)NCH2)(Me-amd)* + H*", "rev-vdW-DF2": [-0.22, 0.6, 8.1, 9.0, 9.6], "r²SCAN+rVV10": [-0.15, 0.65, 7.5, 8.5, 9.2], "optB88-vdW": [-0.14, 0.7, 7.0, 8.1, 8.9], "RPBE": [-0.05, 0.75, 6.5, 7.7, 8.5], "bonds_at_the_saddle": "C–H 1.52 Å", "log10_prefactor": 14.3}, {"step": "Ni(CH3NC(CH3)NCH2)(Me-amd)* → Ni(Me-amd)* + CH3NC(CH3)NCH2*", "note": "Its top is the highest of several saddles.", "rev-vdW-DF2": [0.31, 0.99, 4.6, 6.4, 7.7], "r²SCAN+rVV10": [0.08, 0.76, 7.0, 8.5, 9.5], "optB88-vdW": [0.18, 0.97, 4.9, 6.7, 7.9], "RPBE": [-0.65, 0.55, 9.3, 10.3, 11.1], "bonds_at_the_saddle": "Ni–N 2.63 Å", "log10_prefactor": 15.2}, {"step": "Ni(Me-amd)* → Ni* + Me-amd*", "rev-vdW-DF2": [0.19, 0.41, 8.8, 9.5, 10.0], "r²SCAN+rVV10": [0.18, 0.51, 7.7, 8.6, 9.3], "optB88-vdW": [0.21, 0.4, 8.9, 9.6, 10.1], "RPBE": [0.19, 0.33, 9.6, 10.2, 10.6], "bonds_at_the_saddle": "Ni–N 3.47 Å", "log10_prefactor": 13.1}, {"step": "Me-amd* → CH3NC(CH3)NCH2* + H*", "rev-vdW-DF2": [-0.19, 0.55, 8.7, 9.5, 10.1], "r²SCAN+rVV10": [-0.1, 0.64, 7.8, 8.7, 9.4], "optB88-vdW": [-0.12, 0.65, 7.6, 8.6, 9.3], "RPBE": [-0.04, 0.69, 7.3, 8.3, 9.1], "bonds_at_the_saddle": "C–H 1.52 Å", "log10_prefactor": 14.4}, {"step": "CH3NC(CH3)NCH2* → CH3NC(CH3)NCH* + H*", "times": "2", "rev-vdW-DF2": [-0.09, 0.57, 8.6, 9.4, 10.0], "r²SCAN+rVV10": [-0.03, 0.6, 8.2, 9.1, 9.8], "optB88-vdW": [0.01, 0.68, 7.4, 8.5, 9.2], "RPBE": [0.04, 0.68, 7.4, 8.5, 9.2], "bonds_at_the_saddle": "C–H 1.62 Å", "log10_prefactor": 14.4}, {"step": "CH3NC(CH3)NCH* → CH3NC(CH3)NC* + H*", "times": "2", "rev-vdW-DF2": [-0.38, 0.49, 9.2, 9.9, 10.4], "r²SCAN+rVV10": [-0.22, 0.64, 7.6, 8.6, 9.3], "optB88-vdW": [-0.38, 0.5, 9.0, 9.8, 10.3], "RPBE": [-0.53, 0.31, 11.1, 11.5, 11.7], "bonds_at_the_saddle": "C–H 1.45 Å", "log10_prefactor": 14.2}, {"step": "CH3NC(CH3)NC* → CH2NC(CH3)NC* + H*", "times": "2", "rev-vdW-DF2": [0.06, 0.78, 5.8, 6.9, 7.8], "r²SCAN+rVV10": [0.16, 0.83, 5.2, 6.5, 7.4], "optB88-vdW": [0.13, 0.89, 4.6, 6.0, 6.9], "RPBE": [0.33, 1.03, 3.2, 4.8, 5.9], "bonds_at_the_saddle": "C–H 1.54 Å", "log10_prefactor": 13.8}, {"step": "CH2NC(CH3)NC* → CHNC(CH3)NC* + H*", "times": "2", "rev-vdW-DF2": [-0.18, 0.5, 9.0, 9.7, 10.2], "r²SCAN+rVV10": [-0.24, 0.44, 9.7, 10.3, 10.7], "optB88-vdW": [-0.07, 0.62, 7.7, 8.7, 9.4], "RPBE": [-0.06, 0.67, 7.2, 8.3, 9.0], "bonds_at_the_saddle": "C–H 1.64 Å", "log10_prefactor": 14.1}, {"step": "CHNC(CH3)NC* → CNC(CH3)NC* + H*", "times": "2", "rev-vdW-DF2": [-0.72, 0.18, 13.0, 13.1, 13.1], "r²SCAN+rVV10": [-0.7, 0.17, 13.0, 13.1, 13.1], "optB88-vdW": [-0.7, 0.22, 12.5, 12.8, 12.9], "RPBE": [-0.85, 0.03, 13.0, 13.1, 13.1], "bonds_at_the_saddle": "C–H 1.44 Å", "log10_prefactor": 14.6}, {"step": "CNC(CH3)NC* → CNC(CH2)NC* + H*", "times": "2", "rev-vdW-DF2": [0.64, 1.73, -4.0, -1.2, 0.9], "r²SCAN+rVV10": [0.63, 1.79, -4.7, -1.7, 0.4], "optB88-vdW": [0.65, 1.74, -4.2, -1.3, 0.8], "RPBE": [0.76, 2.08, -7.8, -4.3, -1.8], "bonds_at_the_saddle": "C–H 1.83 Å", "log10_prefactor": 14.0}, {"step": "CNC(CH2)NC* → CH2CNC* + CN*", "times": "2", "rev-vdW-DF2": [0.76, 1.44, -1.5, 1.1, 2.8], "r²SCAN+rVV10": [0.4, 1.38, -0.8, 1.6, 3.3], "optB88-vdW": [0.84, 1.5, -2.1, 0.6, 2.4], "RPBE": [1.3, 1.95, -6.9, -3.4, -0.9], "bonds_at_the_saddle": "C–N 1.92 Å", "log10_prefactor": 13.8}, {"step": "CH2CNC* → CH2C* + CN*", "times": "2", "rev-vdW-DF2": [-0.59, 0.42, 9.3, 10.0, 10.6], "r²SCAN+rVV10": [-0.79, 0.41, 9.4, 10.2, 10.7], "optB88-vdW": [-0.61, 0.4, 9.5, 10.2, 10.7], "RPBE": [-0.59, 0.4, 9.5, 10.3, 10.8], "bonds_at_the_saddle": "N–C 1.84 Å", "log10_prefactor": 13.7}, {"step": "CH2C* → CHC* + H*", "times": "2", "rev-vdW-DF2": [-0.03, 0.84, 5.4, 6.7, 7.6], "r²SCAN+rVV10": [-0.11, 0.75, 6.3, 7.5, 8.3], "optB88-vdW": [0.08, 0.96, 4.1, 5.6, 6.7], "RPBE": [0.16, 1.01, 3.6, 5.2, 6.4], "bonds_at_the_saddle": "C–H 1.34 Å", "log10_prefactor": 14.1}, {"step": "CHC* → C2* + H*", "times": "2", "rev-vdW-DF2": [0.51, 1.3, 1.0, 3.1, 4.7], "r²SCAN+rVV10": [0.42, 1.28, 1.2, 3.3, 4.8], "optB88-vdW": [0.53, 1.35, 0.4, 2.6, 4.2], "RPBE": [0.57, 1.35, 0.4, 2.7, 4.3], "bonds_at_the_saddle": "C–H 1.46 Å", "log10_prefactor": 14.5}, {"step": "CN* + H* → HCN*", "times": "4", "rev-vdW-DF2": [-0.07, 1.0, 3.3, 5.2, 6.5], "r²SCAN+rVV10": [0.06, 1.1, 2.3, 4.3, 5.7], "optB88-vdW": [-0.07, 1.02, 3.1, 5.0, 6.3], "RPBE": [-0.09, 1.0, 3.3, 5.2, 6.5], "bonds_at_the_saddle": "C–H 1.66 Å", "log10_prefactor": 13.9}, {"step": "HCN* → HCN(g)", "times": "4", "rev-vdW-DF2": [1.7, 1.7, -0.9, 2.2, 4.3], "r²SCAN+rVV10": [1.92, 1.92, -3.2, 0.3, 2.7], "optB88-vdW": [1.55, 1.55, 0.7, 3.5, 5.4], "RPBE": [0.83, 0.83, 8.3, 9.8, 10.8], "log10_prefactor": 17.1}, {"step": "2 H* → H2*, with no saddle by assumption", "times": "7", "note": "Many starts of H2* fell apart as they relaxed on the learned potential PET-MAD, so the simulation lets it split and rejoin with no saddle, beside any path that has one. DFT didn't test that.", "reaction_energy_eV": {"rev-vdW-DF2": 0.82, "r²SCAN+rVV10": 0.85, "optB88-vdW": 0.79, "RPBE": 0.76}}, {"step": "H2* → H2(g)", "times": "7", "rev-vdW-DF2": [0.26, 0.26, 11.8, 12.2, 12.4], "r²SCAN+rVV10": [0.35, 0.35, 10.9, 11.4, 11.7], "optB88-vdW": [0.2, 0.2, 12.5, 12.7, 12.9], "RPBE": [0.0, 0.0, 13.0, 13.1, 13.1], "log10_prefactor": 14.4}, {"step": "Ni* → Ni(s)", "reaction_energy_eV": {"rev-vdW-DF2": -1.17, "r²SCAN+rVV10": -1.26, "optB88-vdW": -1.11, "RPBE": -1.05}}]}, {"dose": "(CH3)2NNH2", "sum": "4 (CH3)2NNH2(g) + 2 C2* → 2 C2H2(g) + 8 HCN(g) + 10 H2(g)", "steps": [{"step": "(CH3)2NNH2(g) → (CH3)2NNH2*", "times": "4", "rev-vdW-DF2": [-1.42, 0.0, 5.0, 5.0, 4.9], "r²SCAN+rVV10": [-1.64, 0.0, 5.0, 5.0, 4.9], "optB88-vdW": [-1.47, 0.0, 5.0, 5.0, 4.9], "RPBE": [-0.17, 0.0, 1.2, 1.1, 1.1]}, {"step": "(CH3)2NNH2* → CH3N(CH2)NH2* + H*", "times": "4", "rev-vdW-DF2": [-0.1, 0.77, 6.6, 7.7, 8.6], "r²SCAN+rVV10": [-0.17, 0.9, 5.2, 6.6, 7.6], "optB88-vdW": [-0.01, 0.85, 5.7, 7.0, 8.0], "RPBE": [0.12, 0.79, 6.3, 7.5, 8.4], "bonds_at_the_saddle": "C–H 1.57 Å", "log10_prefactor": 14.5}, {"step": "CH3N(CH2)NH2* → CH3N(CH)NH2* + H*", "times": "4", "rev-vdW-DF2": [-0.13, 0.59, 8.2, 9.0, 9.7], "r²SCAN+rVV10": [0.07, 0.65, 7.6, 8.6, 9.3], "optB88-vdW": [-0.06, 0.69, 7.1, 8.2, 8.9], "RPBE": [-0.24, 0.71, 6.9, 8.0, 8.7], "bonds_at_the_saddle": "C–H 1.66 Å", "log10_prefactor": 14.2}, {"step": "CH3N(CH)NH2* → CH3NCH* + NH2*", "times": "4", "rev-vdW-DF2": [-1.4, 0.33, 9.8, 10.3, 10.6], "r²SCAN+rVV10": [-1.59, 0.26, 10.5, 10.8, 11.1], "optB88-vdW": [-1.41, 0.3, 10.1, 10.6, 10.9], "RPBE": [-1.19, 0.52, 7.7, 8.6, 9.2], "bonds_at_the_saddle": "N–N 1.87 Å", "log10_prefactor": 13.1}, {"step": "CH3NCH* → CH3NC* + H*", "times": "4", "rev-vdW-DF2": [-0.2, 0.76, 6.9, 8.1, 9.0], "r²SCAN+rVV10": [-0.06, 0.74, 7.0, 8.2, 9.1], "optB88-vdW": [-0.19, 0.78, 6.6, 7.9, 8.8], "RPBE": [-0.41, 0.69, 7.6, 8.7, 9.5], "bonds_at_the_saddle": "C–H 1.55 Å", "log10_prefactor": 14.8}, {"step": "CH3NC* → CH2NC* + H*", "times": "4", "rev-vdW-DF2": [0.39, 1.15, 0.5, 2.3, 3.6], "r²SCAN+rVV10": [0.45, 1.07, 1.3, 3.0, 4.2], "optB88-vdW": [0.44, 1.26, -0.7, 1.3, 2.8], "RPBE": [0.52, 1.57, -4.0, -1.4, 0.5], "bonds_at_the_saddle": "C–H 1.58 Å", "log10_prefactor": 12.4}, {"step": "CH2NC* → CHNC* + H*", "times": "4", "rev-vdW-DF2": [0.15, 0.7, 5.9, 7.0, 7.7], "r²SCAN+rVV10": [0.01, 0.5, 8.1, 8.7, 9.2], "optB88-vdW": [0.28, 0.85, 4.4, 5.7, 6.6], "RPBE": [0.62, 1.15, 1.2, 3.1, 4.4], "bonds_at_the_saddle": "C–H 1.67 Å", "log10_prefactor": 13.1}, {"step": "CHNC* → CN* + CH*", "times": "4", "rev-vdW-DF2": [-0.69, 0.4, 9.3, 10.0, 10.5], "r²SCAN+rVV10": [-0.89, 0.4, 9.3, 10.0, 10.6], "optB88-vdW": [-0.71, 0.38, 9.5, 10.2, 10.7], "RPBE": [-0.67, 0.38, 9.5, 10.2, 10.7], "bonds_at_the_saddle": "N–C 1.82 Å", "log10_prefactor": 13.5}, {"step": "C2* → 2 C*", "times": "2", "rev-vdW-DF2": [0.36, 1.46, -2.3, 0.4, 2.3], "r²SCAN+rVV10": [0.66, 1.79, -5.7, -2.5, -0.2], "optB88-vdW": [0.37, 1.49, -2.6, 0.1, 2.0], "RPBE": [0.51, 1.56, -3.3, -0.4, 1.6], "bonds_at_the_saddle": "C–C 2.00 Å", "log10_prefactor": 13.3}, {"step": "NH2* → NH* + H*", "times": "4", "rev-vdW-DF2": [-0.38, 0.74, 7.2, 8.2, 9.0], "r²SCAN+rVV10": [-0.31, 0.8, 6.5, 7.7, 8.5], "optB88-vdW": [-0.32, 0.82, 6.3, 7.5, 8.3], "RPBE": [-0.23, 0.87, 5.7, 7.0, 8.0], "bonds_at_the_saddle": "N–H 1.36 Å", "log10_prefactor": 14.7}, {"step": "2 CH* → C2H2*", "times": "2", "rev-vdW-DF2": [-0.32, 0.75, 5.0, 6.5, 7.4], "r²SCAN+rVV10": [-0.52, 0.66, 6.0, 7.3, 8.1], "optB88-vdW": [-0.28, 0.78, 4.6, 6.1, 7.2], "RPBE": [-0.31, 0.78, 4.7, 6.2, 7.2], "bonds_at_the_saddle": "C–C 1.90 Å", "log10_prefactor": 13.0}, {"step": "C2H2* → C2H2(g)", "times": "2", "rev-vdW-DF2": [2.83, 2.83, -12.8, -7.6, -4.0], "r²SCAN+rVV10": [2.99, 2.99, -14.6, -9.1, -5.3], "optB88-vdW": [2.65, 2.65, -10.9, -6.1, -2.7], "RPBE": [1.99, 1.99, -3.9, -0.3, 2.2], "log10_prefactor": 17.2}, {"step": "NH* → H* + N*", "times": "4", "rev-vdW-DF2": [0.29, 1.37, 0.8, 3.1, 4.7], "r²SCAN+rVV10": [0.36, 1.47, -0.3, 2.2, 3.9], "optB88-vdW": [0.32, 1.43, 0.2, 2.6, 4.3], "RPBE": [0.35, 1.4, 0.5, 2.8, 4.4], "bonds_at_the_saddle": "N–H 1.39 Å", "log10_prefactor": 15.1}, {"step": "C* + N* → CN*", "times": "4", "rev-vdW-DF2": [-0.42, 1.44, -1.7, 1.0, 2.8], "r²SCAN+rVV10": [-0.78, 1.46, -1.9, 0.7, 2.6], "optB88-vdW": [-0.45, 1.45, -1.8, 0.9, 2.7], "RPBE": [-0.55, 1.4, -1.2, 1.3, 3.1], "bonds_at_the_saddle": "C–N 1.88 Å", "log10_prefactor": 13.6}, {"step": "CN* + H* → HCN*", "times": "8", "values": "as above"}, {"step": "HCN* → HCN(g)", "times": "8", "values": "as above"}, {"step": "2 H* → H2*, with no saddle by assumption", "times": "10", "values": "as above"}, {"step": "H2* → H2(g)", "times": "10", "values": "as above"}]}]}, "competing_reactions": {"fastest_steps_of_each_reactant_and_ligand": {"Ni(Me-amd)2*": [{"step": "Ni(Me-amd)2* → Ni(CH3NC(CH3)NCH2)(Me-amd)* + H*", "values": "as above"}, {"step": "Ni(Me-amd)2* → Ni(Me-amd)* + Me-amd*", "rev-vdW-DF2": [0.27, 0.94, 5.5, 7.3, 8.5], "r²SCAN+rVV10": [0.03, 0.78, 7.2, 8.7, 9.7], "optB88-vdW": [0.16, 0.85, 6.5, 8.1, 9.2], "RPBE": [-0.67, 0.32, 12.1, 12.7, 13.1], "bonds_at_the_saddle": "Ni–N 2.97 Å", "log10_prefactor": 15.6}, {"step": "Ni(Me-amd)2* + H* → Ni(Me-amd)* + HMe-amd*", "note": "Its top is the highest of several saddles.", "rev-vdW-DF2": [0.55, 1.54, -0.5, 2.4, 4.4], "r²SCAN+rVV10": [0.49, 1.59, -1.0, 2.0, 4.0], "optB88-vdW": [0.45, 1.5, -0.1, 2.7, 4.7], "RPBE": [-0.2, 1.07, 4.5, 6.5, 7.9], "bonds_at_the_saddle": "Ni–N 1.96 Å, N–H 1.43 Å", "log10_prefactor": 15.9}, {"step": "Ni(Me-amd)2* → Ni(Me-amd)2(g)", "rev-vdW-DF2": [3.37, 3.37, -11.2, -5.0, -0.6], "r²SCAN+rVV10": [3.81, 3.81, -15.9, -8.9, -4.0], "optB88-vdW": [3.37, 3.37, -11.2, -5.0, -0.7], "RPBE": [-0.29, 0.0, 13.0, 13.1, 13.1], "log10_prefactor": 24.6}], "(CH3)2NNH2*": [{"step": "(CH3)2NNH2* → CH3N(CH2)NH2* + H*", "values": "as above"}, {"step": "(CH3)2NNH2* → (CH3)2NNH2(g)", "rev-vdW-DF2": [1.42, 1.42, 3.5, 6.0, 7.6], "r²SCAN+rVV10": [1.64, 1.64, 1.2, 4.0, 6.0], "optB88-vdW": [1.47, 1.47, 3.0, 5.5, 7.3], "RPBE": [0.17, 0.17, 13.0, 13.1, 13.1], "log10_prefactor": 18.4}], "Me-amd*": [{"step": "Me-amd* → CH3NC(CH3)NCH2* + H*", "values": "as above"}]}, "the_precursor_alone": {"about": "One dose and purge of the precursor on the clean face at 400 °C, in rev-vdW-DF2's simulation.", "gases_given_off_less_taken_up_per_nm2": {"H2(g)": 17, "HCN(g)": 9.5, "Ni(Me-amd)2(g)": -2.4, "C2H2(g)": 0.02}, "left_on_each_nm2": {"C2*": 4.7, "C*": 0.093}, "one_of_its_routes": "Ni(Me-amd)2(g) → Ni(s) + 4 HCN(g) + 7 H2(g) + 2 C2*", "steps": [{"step": "Ni(Me-amd)2(g) → Ni(Me-amd)2*", "values": "as above"}, {"step": "Ni(Me-amd)2* → Ni(CH3NC(CH3)NCH2)(Me-amd)* + H*", "values": "as above"}, {"step": "Ni(CH3NC(CH3)NCH2)(Me-amd)* → Ni(Me-amd)* + CH3NC(CH3)NCH2*", "values": "as above"}, {"step": "Ni(Me-amd)* → Ni* + Me-amd*", "values": "as above"}, {"step": "Me-amd* → CH3NC(CH3)NCH2* + H*", "values": "as above"}, {"step": "CH3NC(CH3)NCH2* → CH3NC(CH3)NCH* + H*", "times": "2", "values": "as above"}, {"step": "CH3NC(CH3)NCH* → CH3NC(CH3)NC* + H*", "times": "2", "values": "as above"}, {"step": "CH3NC(CH3)NC* → CH2NC(CH3)NC* + H*", "times": "2", "values": "as above"}, {"step": "CH2NC(CH3)NC* → CHNC(CH3)NC* + H*", "times": "2", "values": "as above"}, {"step": "CHNC(CH3)NC* → CNC(CH3)NC* + H*", "times": "2", "values": "as above"}, {"step": "CNC(CH3)NC* → CNC(CH2)NC* + H*", "times": "2", "values": "as above"}, {"step": "CNC(CH2)NC* → CH2CNC* + CN*", "times": "2", "values": "as above"}, {"step": "CH2CNC* → CH2C* + CN*", "times": "2", "values": "as above"}, {"step": "CH2C* → CHC* + H*", "times": "2", "values": "as above"}, {"step": "CHC* → C2* + H*", "times": "2", "values": "as above"}, {"step": "CN* + H* → HCN*", "times": "4", "values": "as above"}, {"step": "HCN* → HCN(g)", "times": "4", "values": "as above"}, {"step": "2 H* → H2*, with no saddle by assumption", "times": "7", "values": "as above"}, {"step": "H2* → H2(g)", "times": "7", "values": "as above"}, {"step": "Ni* → Ni(s)", "values": "as above"}]}, "by_thermodynamics": {"about": "Each reactant's most favourable overall reaction by itself or with the film, whatever its rate, among the calculated solids and this network's gases, by rev-vdW-DF2's free energy at 300 °C.", "Ni(Me-amd)2": {"reaction": "Ni(Me-amd)2(g) → Ni(s) + 7/2 C(s) + 2 N2(g) + 9/2 CH4(g)", "electronic energy, and free energy at 200, 300 and 400 °C with each gas at 1 bar, in eV": {"rev-vdW-DF2": [-3.62, -7.42, -8.11, -8.79], "r²SCAN+rVV10": [-3.66, -7.45, -8.15, -8.83], "optB88-vdW": [-3.75, -7.54, -8.24, -8.92], "RPBE": [-4.39, -8.19, -8.88, -9.56]}, "agreement": "The functionals agree on the sign at 300 °C, where they differ by up to 0.77 eV, or 9% of its mean size."}, "(CH3)2NNH2": {"reaction": "(CH3)2NNH2(g) → N2(g) + 2 CH4(g)", "electronic energy, and free energy at 200, 300 and 400 °C with each gas at 1 bar, in eV": {"rev-vdW-DF2": [-1.71, -3.26, -3.54, -3.81], "r²SCAN+rVV10": [-1.76, -3.32, -3.59, -3.87], "optB88-vdW": [-1.83, -3.38, -3.66, -3.94], "RPBE": [-2.3, -3.86, -4.13, -4.41]}, "agreement": "The functionals agree on the sign at 300 °C, where they differ by up to 0.59 eV, or 16% of its mean size."}}, "decomposition_in_the_gas": {"method": "Single points in Gaussian bases in our DFT code, on PBE0-D3(BJ) structures, for the single steps that a search with the learned potential OrbMol-v2 found likeliest. Saddles have transition-state theory's rates, and bonds that break without one a ceiling, from rejoining at every collision. The rates are for 10 Pa of the vapour in 100 Pa of N2, and are forward ones alone, so less is lost where the products rejoin. Surfaces, chains and routes of several steps aren't counted, and can be far faster. Against 5 measured rates of silanes' and aluminium alkyls' eliminations at high pressure, the rates were off by a mean factor of 18.1 in ωB97M-V, 19.8 in PBE0-D3(BJ) and 86.0 in r²SCAN-D4. As free-energy barriers, in ωB97M-V, 8 differences between them of over 0.2 eV (0.68 on average) were 29% off, and 100% had the right sign. So ωB97M-V missed our pass mark (tenfold, with differences under 50% off and 85% right in sign). No transition metal's rate was checked, nor the slowing at low pressure. These rates aren't in the simulation.", "Ni(Me-amd)2": {"fastest_at_400_°C": "Ni(Me-amd)2 → NiH(Me-amd) + CH3NC(CH3)NCH2", "doubts": ["Some of these results are doubtful; see the notes after them."], "log10 of a ceiling on the calculated channels' forward rate per second at 200, 300 and 400 °C": {"ωB97M-V": [-7.4, -2.3, 1.3], "PBE0-D3(BJ)": [-8.8, -3.4, 0.4], "r²SCAN-D4": [-7.5, -3.5, -0.3], "ωB97M(2)": [-10.5, -4.7, -1.8], "CCSD(T)": [-9.3, -5.1, -1.8]}, "notes_on_the_results": {"doubts": ["The fastest channel, Ni(Me-amd)2 → NiH(Me-amd) + CH3NC(CH3)NCH2, needs a change of spin, so its real rate may be lower by many powers of ten.", "ωB97M-V's energy of Ni(Me-amd)2 → NiH(Me-amd) + CH3NC(CH3)NCH2 is 43 kJ/mol below CCSD(T)'s 326 (both electronic), so the main value is unsure.", "The energy of Ni(Me-amd)2 → NiH(Me-amd) + CH3NC(CH3)NCH2 by ωB97M(2) lies 43 kJ/mol outside the other functionals' 283 to 305 (all electronic). Either side may be wrong."]}}, "(CH3)2NNH2": {"fastest_at_400_°C": "(CH3)2NNH2 → N(CH3)2 + NH2", "log10 of a ceiling on the calculated channels' forward rate per second at 200, 300 and 400 °C": {"ωB97M-V": [-9.6, -4.9, -1.7], "PBE0-D3(BJ)": [-8.5, -4.0, -1.1], "r²SCAN-D4": [-6.3, -2.5, 0.1], "ωB97M(2)": [-10.2, -5.3, -2.0], "CCSD(T)": [-9.4, -4.7, -1.6]}}}}, "simulated_growth": {"about": "Simulated every 25 °C. Growth is the metal's atoms a nm² in the last cycle, and counts from 0.15. It's unlimited, as in chemical vapour deposition, if it's over 30 or if a dose of the precursor by itself still deposits over a quarter as much after 200 to 1,900 s of it, on the shared steps, which lack any traps or routes that this cycle's add. That deposit may then still be changing, by tenfold or more. What one reactant deposits otherwise is named at about that share, and etching is a net loss of the metal. Such rates assume an endless supply of gas. Self-limited growth needn't be saturated, since the cycle may clear the residues that stop a reactant by itself. A window is where growth is self-limited, the metal's share of the deposit is within 9 at.% of the film's, the precursor doesn't go on depositing with its residues, and no foreign solid is named. One is named only if it's favoured at the end of every dose (in unlimited growth, of the precursor's), among the elements and the incomplete set of compounds, nearly all binary, that were calculated. The face also has to hold over one atom a nm² of each of its foreign elements, even if only in whole ligands, so a solid may be favoured within a window too. Of several, the one that gains most for each of its atoms is named, though another may be more stable. All four functionals put every checked deposition from a halide, a carbonyl or RuO4 too far uphill, by about half of its enthalpy's mean size, so a lack of growth, or etching, may be false even where they agree.", "doubt": "The precursor's carbon has no sink in the model's main runs, so any that stays shuts the face, and limits the growth by assumption. A lack of deposition by the precursor alone, or a window's upper end, is therefore no sign that it's stable. In the other limit, if its carbon can also become graphite with no barrier, which may be too easy, the precursor alone first goes on depositing at 300 °C in rev-vdW-DF2. Only bare C atoms and chains become graphite, so any other fragments can jam the face, and delay that by over 100 K.", "rev-vdW-DF2": {"outcomes": {"50 to 300 °C": "no growth of Ni, with solid C favoured", "325 to 550 °C": "self-limited growth, with solid C favoured", "575 to 625 °C": "no growth of Ni, with solid C favoured", "650 °C": "self-limited growth, with solid C favoured"}, "°C": [100, 150, 200, 250, 300, 350, 400], "Ni in a cycle": [0, 0, 0, 0.0062, 0.077, 0.25, 0.51], "Ni from the precursor alone, with no sink for its carbon": [0, 0, 0, 0, 0, 0, 0], "Ni from the precursor alone, if its residues can form solids, and its carbon graphite, with no barrier": [0, 0, 0, 0.014, 0.46, 2.5, 13], "C left in broken ligands by its first dose": [12, 12, 12, 12, 11, 7.5, 9.5], "at_300_°C_where_the_cycles_give_no_growth": {"left_on_each_nm2": {"C2*": 3.4, "CHC*": 0.85, "N*": 0.44, "CNC(CH3)NC*": 0.14}, "most_limiting_step": "C2H2* → C2H2(g), in the dose and purge of (CH3)2NNH2. Its barrier on the bare face is 2.83 eV. Made ten times faster both ways, it raises the growth a few cycles later from 0.077 to 0.38, the most of 25 tried that pile up no residue. Over the last 20 of 200 more cycles the mean growth is 0.39 with that haste, and 0.077 without."}}, "r²SCAN+rVV10": {"outcomes": {"50 to 650 °C": "no growth of Ni, with solid C favoured"}, "°C": [100, 150, 200, 250, 300, 350, 400], "Ni in a cycle": [0, 0, 0, 0, 0, 0.01, 0.026], "Ni from the precursor alone, with no sink for its carbon": [0, 0, 0, 0, 0, 0, 0], "Ni from the precursor alone, if its residues can form solids, and its carbon graphite, with no barrier": [0, 0, 0, 0.0083, 0.18, 1.8, 8.4], "C left in broken ligands by its first dose": [15, 15, 15, 14, 12, 9.0, 9.4], "at_400_°C_where_the_cycles_give_no_growth": {"left_on_each_nm2": {"C2*": 4.7, "N*": 0.21}}}, "optB88-vdW": {"outcomes": {"50 to 275 °C": "no growth of Ni, with solid C favoured", "300 to 650 °C": "self-limited growth, with solid C favoured"}, "°C": [100, 150, 200, 250, 300, 350, 400], "Ni in a cycle": [0, 0, 0, 0.0061, 0.28, 1.1, 1.5], "Ni from the precursor alone, with no sink for its carbon": [0, 0, 0, 0, 0.017, 0, 0], "Ni from the precursor alone, if its residues can form solids, and its carbon graphite, with no barrier": [0, 0, 0, 0.0057, 0.35, 2.0, 8.5], "C left in broken ligands by its first dose": [12, 12, 12, 12, 11, 7.1, 9.4], "at_275_°C_where_the_cycles_give_no_growth": {"left_on_each_nm2": {"N*": 2.5, "CNC(CH3)NC*": 2.1, "C2*": 0.68, "CNC(CH2)NC*": 0.25}, "most_limiting_step": "CNC(CH2)NC* → CH2CNC* + CN*, in the dose and purge of Ni(Me-amd)2. Its barrier on the bare face is 1.50 eV. Made ten times faster both ways, it raises the growth a few cycles later from 0.069 to 0.11, the most of 28 tried that pile up no residue. Over the last 20 of 200 more cycles the mean growth is 0.11 with that haste, and 0.069 without."}}, "RPBE": {"outcomes": {"50 to 650 °C": "no growth of Ni"}, "°C": [100, 150, 200, 250, 300, 350, 400], "Ni in a cycle": [0, 0, 0, 0, 0, 0, 0], "Ni from the precursor alone, with no sink for its carbon": [0, 0, 0, 0, 0, 0, 0], "Ni from the precursor alone, if its residues can form solids, and its carbon graphite, with no barrier": [0, 0, 0, 0, 0, 0, 0], "C left in broken ligands by its first dose": [0, 0, 0, 0, 0, 0, 0], "at_400_°C_where_the_cycles_give_no_growth": {"left_on_each_nm2": {}}}, "rev-vdW-DF2, if every adsorbate crowds every other": {"50 to 350 °C": "no growth of Ni, with solid C favoured", "375 to 650 °C": "self-limited growth, with solid C favoured"}}, "one_simulated_cycle": {"about": "Cycle 8 of rev-vdW-DF2's simulation at 375 °C, on each nm². Only the largest amounts are given.", "doses": [{"dose": "Ni(Me-amd)2", "gases_given_off_less_taken_up": {"H2(g)": 2.3, "HCN(g)": 2.1, "Ni(Me-amd)2(g)": -0.38, "C2H2(g)": 0.014}, "left_after_its_purge": {"C2*": 4.6, "C*": 0.079, "CHC*": 0.058}}, {"dose": "(CH3)2NNH2", "gases_given_off_less_taken_up": {"H2(g)": 29, "HCN(g)": 19, "(CH3)2NNH2(g)": -9.7, "C2H2(g)": 0.78, "N2(g)": 0.033}, "left_after_its_purge": {"C2*": 3.9, "CN*": 0.55, "C*": 0.079, "N*": 0.051}}]}, "simulated_window_up_to_400_°C": {"rev-vdW-DF2": "none", "r²SCAN+rVV10": "none", "optB88-vdW": "none", "RPBE": "none", "agreement": "No functional has one.", "rev-vdW-DF2, if every adsorbate crowds every other": "none", "self-limited growth, without the window's other conditions": {"rev-vdW-DF2": "325 to 400 °C", "r²SCAN+rVV10": "none", "optB88-vdW": "300 to 400 °C", "RPBE": "none"}}}